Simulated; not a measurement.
{"formula": "In2GaPuI6", "space_group": "R3", "property": "magnetic ground state among collinear orders", "method": {"name": "r²SCAN+rVV10", "program": "dft", "known_error": "On compounds of Ce, Yb and the actinides in our tests, it told rightly whether a magnet has a net moment or is an antiferromagnet in 29 of 41, and gave moments to 30 of 43 that have no magnetic order."}, "notes": ["The moments are spins alone, and a site's is that within a sphere whose radius is about 0.4 of its atom's shortest bond.", "The values with spin–orbit coupling rest on a further run, with no atom moved and the spins started along c. All the others leave it out. A small change in an actinide's spin doesn't show that the coupling matters little.", "A partly filled 5f shell has several states in r²SCAN, and a calculation can end in one that is up to 0.1 eV per atom above the lowest, with another gap and another ranking of the magnetic orders.", "The moments on plutonium are the spins alone, without the orbital moment, which opposes the spin and is usually as large or larger. The real moments on plutonium, and their order, may be quite different, or they may vanish. With five 5f electrons plutonium's real moment is about 1 μB at most, and with six it is zero, so a larger spin here doesn't mean a larger real moment.", "r²SCAN puts the filled 5f levels of plutonium too high and the empty ones too low, so the real gap may be much wider than r²SCAN's, as it was by 1.5 to 2 eV in our tests of three dioxides."], "caution": "Some of these results are doubtful; see the notes after them.", "values": {"magnetic_order": "antiferromagnetic", "kind_of_order_is_decided_in_this_method": false, "net_moment_μB_per_formula_unit": 0.0, "site_moments_μB": {"Pu": [4.93, -4.93]}, "with_spin_orbit": {"sizes_of_spin_moments_μB": {"Pu": 4.76}}, "without_it_on_the_same_k_points": {"sizes_of_spin_moments_μB": {"Pu": 4.93}}, "list_of_orders_from_another_structure_or_filling": [{"order": "the ground state's order (spins opposed in 2/3 of the Pu–Pu pairs at 8.40 Å and 2/3 at 8.58 Å)", "energy_meV_per_magnetic_atom": -34}, {"order": "spins opposed in 2/3 of the Pu–Pu pairs at 8.40 Å and 1/3 at 8.58 Å", "energy_meV_per_magnetic_atom": -33}, {"order": "parallel spins", "energy_meV_per_magnetic_atom": 0}, {"order": "spins opposed in none of the Pu–Pu pairs at 8.40 Å and all at 8.58 Å", "energy_meV_per_magnetic_atom": 0.1}]}, "structure": {"cell": {"a": 8.482, "c": 20.75}, "sites": [["In", "3a", 0, 0, 0], ["In", "3a", 0, 0, 0.4879], ["Ga", "3a", 0, 0, 0.2031], ["Pu", "3a", 0, 0, 0.6969], ["I", "9b", 0.0001, 0.3951, 0.4429], ["I", "9b", 0.06, 0.6993, 0.273]], "relaxed_in": "r²SCAN+rVV10", "starting_structure": "a calculated one from the Alexandria database"}, "ground_state": {"method": "r²SCAN+rVV10", "program": "dft", "energy_above_hull_meV_per_atom": 79}, "notes_on_the_results": {"notes": ["By their coarse meshes of k-points, the list's energies can be several meV off.", "The magnetic order is undecided, since the lowest states are too close to rank with confidence. One of them has a net moment of 5.0 μB per formula unit, and the values are for another. Spins are opposed in 2/3 of the Pu–Pu pairs at 8.48 Å and in none at 11.99 Å. The spins form alternating (012) layers, 6.0 Å apart. With its spins parallel, the net moment is 5.00 μB per formula unit, which counts the spin outside the spheres too.", "This is the lowest state found from four collinear starts. The list's distances and energies, per Pu, are from rougher runs with fewer k-points, on the structure to which parallel spins first relaxed. With the two compared states relaxed and with the full k-points, this state lies 0.2 meV per Pu below parallel spins. The gap depends on the order: in r²SCAN+rVV10 and on the same k-points, another state, with a net moment of 5.0 μB per formula unit, has a gap that is 0.08 eV narrower.", "Parallel spins gain 45 meV per Pu by a distortion that changes the crystal's symmetry, to which an opposed order led, and the comparison allows for that. Much of that gain may come from another filling of the f orbitals, and not from the atoms' moves.", "In its magnetic order, a distortion strains the crystal by up to 0.2% and shifts atoms by up to 0.02 Å, which is averaged out in the structure that is given.", "The list is from before parallel spins gained 45 meV per Pu, so its differences hold much of that gain, and aren't couplings of the spins.", "The ground state's band edges weren't searched for again with spin–orbit coupling, so its gap with that may be too wide."]}}